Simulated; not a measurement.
{"formula": "EuMgF4", "space_group": "Cmcm", "property": "Bader charges", "method": {"name": "r²SCAN, with Bader's analysis of the density", "program": "our DFT code", "known_error": "In our tests on over 100 crystals, our DFT code's and VASP's mean charges of an element differed by 0.01 e in the median, and by about 0.3 e at most, in perchlorates, where our DFT code's match a calculation with all the electrons."}, "notes": ["A Bader charge is not an oxidation state: in a salt it's usually smaller, and in an alloy it also counts how the atoms share the space.", "Our own script averages the atoms' charges, and gives any maximum of the density on a bond between two like atoms of a non-metal or metalloid to those atoms.", "The remaining notes are on the crystal's structure and ground state.", "A real form can lie above another if it is made at high pressure or temperature. DFT can also misrank two forms, as r²SCAN puts rutile above anatase, and hcp Co above bcc.", "r²SCAN can make the volume of a compound of divalent Eu 5% too small.", "r²SCAN puts europium's filled 4f states too high, so the real gap may be much wider than r²SCAN's.", "r²SCAN can choose the wrong magnetic order, or give one to a crystal that really has none."], "caution": "The crystal's structure or ground state is in some doubt; see the notes after the results.", "values": {"mean_charges_e": {"Eu": 1.72, "Mg": 1.79, "F": -0.88}, "mean_basin_volumes_Å3": {"Eu": 19.3, "Mg": 4.3, "F": 14.2}}, "structure": {"cell": {"a": 4.04, "b": 14.453, "c": 5.515}, "sites": [["Eu", "4c", 0, 0.3396, 0.25], ["Mg", "4c", 0, 0.0911, 0.25], ["F", "4a", 0, 0, 0], ["F", "4c", 0, 0.5991, 0.25], ["F", "8f", 0, 0.1886, 0.0022]], "relaxed_in": "r²SCAN", "starting_structure": "a calculated one from the Materials Project"}, "ground_state": {"method": "r²SCAN", "program": "our DFT code", "energy_above_hull_meV_per_atom": 54, "magnetic_order": "ferromagnetic", "kind_of_order_is_decided_in_this_method": false}, "notes_on_the_results": {"notes": ["The remaining notes are on the crystal's structure and ground state.", "Another structure of this formula, one built by analogy in space group Cmc2_1, lies 35 meV per atom below the crystal.", "The magnetic order is undecided, since the lowest states are too close to rank with confidence.", "The gap depends on the order: in r²SCAN and on the same k-points, another state, with opposed spins and no net moment, has a gap that is 0.21 eV wider."]}, "run_times": {"this_property": ["Our DFT code, r²SCAN single point with Bader charges (12 atoms, 240 k-points, spin-polarised): 60 s on 4 vCPUs (AMD EPYC)."]}}